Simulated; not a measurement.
{"formula": "Y2Zn12Al5", "space_group": "R-3m", "property": "optical response and colour of a metal", "method": {"name": "r²SCAN", "program": "dft", "known_error": "In our tests on 21 metals, its reflectance near 633 nm missed the measured one by 4 percentage points in the median, but by 19 to 28 in copper, TiN and AuAl₂, and in an earlier test by 38 in VN."}, "notes": ["The spectrum is that of independent particles, without local fields or spin–orbit coupling. The free electrons' damping isn't calculated, but taken as 0.1 eV. The transitions between bands are smeared by 0.1 eV, and their lifetimes, which would smooth peaks and dips, are left out.", "A reflectance is a flat surface's at normal incidence, and the colour is that of its mirror reflection in daylight. They and ε are means over polarisations. The film is free-standing and has that mean ε, and the sunlight is AM1.5G. The sphere is far smaller than the wavelength, and a value for a range is a mean over photon energy.", "The lowest plasmon is taken as the first energy at which ε₁ rises through zero with an ε₂ under 2, or under 5 if that zero is sharp. The strongest peak of energy loss can lie far higher. Over 8 eV ε₁ often grazes zero, so the plasmon can be many eV wide, and another zero could have counted. Its energy hasn't been tested against measurement."], "values": {"unscreened_plasma_energy_of_free_electrons_eV": 4.14, "least_unscreened_plasma_energy_over_polarisations_eV": 4.06, "polarisation_of_plasmon_and_onset": "none, as they are those of the mean ε", "lowest_plasmon_eV": 13.41, "interband_onset_eV": null, "reflectance_percent": {"450 nm": 71, "550 nm": 70, "633 nm": 69, "650 nm": 69}, "permittivity_at_633_nm": {"ε1": -10, "ε2": 41}, "interband_ε2": {"0.5 eV": 94, "0.75 eV": 71, "1 eV": 58, "1.25 eV": 52, "1.5 eV": 48, "2 eV": 40, "3 eV": 20, "5 eV": 4.5}, "plasmonic_quality_−ε1/ε2_at_633_nm": 0.25, "colour_CIELAB": {"L*": 87, "a*": -1, "b*": -1, "C*": 1}, "sunlight_absorbed_by_an_opaque_piece_percent": 30, "daylight_through_a_10_nm_film_percent": 10, "width_of_hyperbolic_range_eV": 0.0, "absorption_of_a_small_sphere_in_water_um2_per_um3": {"400 to 700 nm": 7.6, "700 to 1350 nm": 2.8}, "mean_interband_ε2_from_800_to_2500_nm": 61}, "structure": {"cell": {"a": 8.973, "c": 13.142}, "sites": [["Y", "6c", 0, 0, 0.334], ["Zn", "18f", 0.2989, 0, 0], ["Zn", "18h", 0.1613, 0.8387, 0.4855], ["Al", "6c", 0, 0, 0.0994], ["Al", "9d", 0.5, 0, 0.5]], "relaxed_in": "r²SCAN", "starting_structure": "a calculated one from the Alexandria database"}, "ground_state": {"method": "r²SCAN", "program": "dft", "energy_above_hull_meV_per_atom": 49, "magnetic_order": "none"}, "notes_on_the_results": {"notes": ["The free electrons' plasma energy is 4.14 eV (4.1 across c and 4.3 along c). With the transitions between bands, the lowest plasmon lies at 13.41 eV, where the mean ε₁ rises through zero and ε₂, with the free electrons' part, is 0.53.", "The mean ε₂ of the transitions between bands is already over 1 at 0.3 eV, the lowest energy that is looked at, so no onset is given. A clear window, in which it stays under 1 just above the plasmon, is looked for only where the plasmon lies under 5 eV.", "The absorption of a small sphere of it in water has no strong, clear peak between 0.5 and 5 eV, but rises to 65 μm² per μm³ by 5 eV. The sphere's plasmon needs ε₁ near −3.5 and a small ε₂."]}, "run_times": {"this_property": ["r²SCAN single point with independent-particle optics (19 atoms, 200 k-points, 194 bands, k·p interpolation between the k-points): 3.7 min on 4 vCPUs (Intel Xeon)."]}}